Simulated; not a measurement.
{"formula": "Ba2TaO3N", "space_group": "Immm", "property": "spin–orbit splittings at the band edges", "method": {"name": "r²SCAN with spin–orbit coupling", "program": "dft", "known_error": "In our tests on 11 semiconductors with no atom heavier than tellurium, r²SCAN's split-off energies were typically 5% under the measured ones (in Carrier and Wei, arXiv:cond-mat/0403409), while its gaps are usually too narrow, and its spin splittings have had only one test against measurement (Sakano et al., arXiv:1205.3005)."}, "notes": ["The bands, and so the gap, were made self-consistent with spin–orbit coupling, with no atom moved.", "The crystal has an inversion, which with time reversal keeps every level twofold, so no band's spins are split.", "The remaining notes are on the crystal's structure and ground state.", "The gap in r²SCAN is typically 20 to 30% too narrow, by our tests."], "caution": "The crystal's structure or ground state is in some doubt; see the notes after the results.", "values": {"r²SCAN_gap_without_the_coupling_eV": 1.14, "r²SCAN_gap_with_the_coupling_eV": 1.12, "valence_top_at": "Γ", "conduction_bottom_at": "Γ", "valence_spin_splitting_meV": 0, "valence_spin_splitting_coefficient_α_eV_Å": 0, "conduction_spin_splitting_meV": 0, "conduction_spin_splitting_coefficient_α_eV_Å": 0}, "structure": {"cell": {"a": 4.08, "b": 4.122, "c": 13.5}, "sites": [["Ba", "4i", 0, 0, 0.3541], ["Ta", "2a", 0, 0, 0], ["O", "2b", 0, 0.5, 0.5], ["O", "4i", 0, 0, 0.1504], ["N", "2d", 0.5, 0, 0.5]], "relaxed_in": "r²SCAN", "starting_structure": "a calculated one, made by putting other elements into a structure from the Materials Project or the Crystallography Open Database and relaxing it with the learned potential PET-OMat"}, "ground_state": {"method": "r²SCAN", "program": "dft", "energy_above_hull_meV_per_atom": 42, "magnetic_order": "none"}, "notes_on_the_results": {"notes": ["Without the coupling, neither edge is a threefold level that lies clear of the other bands, so no split-off energy is given.", "The remaining notes are on the crystal's structure and ground state.", "The crystal lies 42 meV per atom above another structure of this formula, one from OQMD in space group Cmcm."]}, "run_times": {"this_property": ["r²SCAN+SOC single point with band energies (7 atoms, 72 k-points, with a search for the band edges over many further k-points): 8 s on 16 vCPUs (AMD EPYC)."]}}